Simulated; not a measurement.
{"formula": "ScIn2CrS6", "space_group": "R3", "property": "refractive index and optical absorption", "method": {"name": "r²SCAN by independent particles, moved to HSE06's gap, without excitons, local fields, phonons or spin–orbit coupling", "program": "dft", "known_error": "We have no test on magnets, and in our tests on 54 other crystals with direct gaps over 1.2 eV, it missed the refractive index measured below the gap by 3% on average."}, "notes": ["In a magnet one shift for all transitions is crude, and those within an ion's own shell, which colour many such crystals, are missing.", "Spin–orbit coupling, which is left out, may change the gap and this spectrum.", "HSE06 can open a false gap in a magnetic chalcogenide, pnictide or intermetallic compound of V, Cr, Fe, Co or Ni that is really a metal, or make a real gap far too wide: in one of our tests three times the measured one.", "The onsets share the error of HSE06's gap. In our tests on 44 magnetic insulators of 3d metals, HSE06 missed the measured gap, mostly an edge of absorption, by 0.7 eV on average, and was usually too wide.", "The remaining notes are on the crystal's structure and ground state.", "r²SCAN can choose the wrong magnetic order, or give one to a crystal that really has none."], "caution": "Some of these results are doubtful; see the notes after them.", "structure": {"cell": {"a": 6.423, "c": 17.28}, "sites": [["Sc", "3a", 0, 0, 0], ["In", "3a", 0, 0, 0.2007], ["In", "3a", 0, 0, 0.7067], ["Cr", "3a", 0, 0, 0.5037], ["S", "9b", 0.0037, 0.6345, 0.7622], ["S", "9b", 0.0156, 0.3033, 0.5916]], "relaxed_in": "r²SCAN", "starting_structure": "a calculated one from the Alexandria database"}, "values": {"refractive_index_at_long_wavelengths": 2.81, "electronic_permittivity": 7.91, "refractive_index_at_589_nm": 3.16, "refractive_index_at_589_nm_by_polarisation": {"across c": 3.16, "along c": 3.18}, "birefringence_at_long_wavelengths": 0.01, "birefringence_at_589_nm": 0.03, "abbe_number": null, "onset_of_direct_absorption_at_1_per_μm_eV": 2.48, "onset_above_band_gap_eV": 0.02, "onset_of_direct_absorption_at_10_per_μm_eV": 2.65, "direct_absorption_at_589_nm_per_μm": 0, "efficiency_of_an_ideal_solar_cell_0.5_μm_thick_by_direct_absorption_percent": 12.8}, "ground_state": {"method": "r²SCAN", "program": "dft", "energy_above_hull_meV_per_atom": 54, "magnetic_order": "antiferromagnetic"}, "notes_on_the_results": {"notes": ["Every transition is moved up by 0.66 eV, which makes the least direct gap 2.46 eV, as in HSE06. That is also its band gap.", "The transition across r²SCAN's least direct gap is weak: its Kane energy 2|p|²/m is 0.38 eV, as a mean over polarisations (0.42 across c and 0.30 along c). That is summed over the 2 transitions within about 0.03 eV of the lowest. The first transition at that point whose mean Kane energy is 1 eV or more lies 0.54 eV higher.", "Some polarisation reaches 1 per μm at 2.47 eV, and at 2.56 eV all of them do, a spread of 0.10 eV.", "Up to 9 eV, the mean ε₂, smoothed by 0.1 eV, has peaks of 11 at 4.0 eV and 7.1 at 7.1 eV.", "The mean index rises by 0.5678 from 656 to 486 nm, for an Abbe number of 3.8, which doesn't count, since the crystal absorbs at or near those wavelengths.", "Sunlight (AM1.5G) offers 6.7 mA/cm² above the band gap of 2.46 eV, of which a film 500 nm thick on a mirror, with no reflection at its front, absorbs 6.4. With only the radiative loss of a perfect absorber with that gap, a film's efficiency would be 12.8%.", "The order of its spins splits polarisations that the given structure makes alike, so the spread of the onsets is unsure, and the birefringence may owe something to that order.", "The remaining notes are on the crystal's structure and ground state.", "Without a U, the gap in r²SCAN of a compound with moments on an open d shell can be several times too narrow."]}, "run_times": {"this_property": ["HSE06 single point with band energies (20 atoms, 18 k-points, bands at 12 k-points, spin-polarised): 2.1 min on 16 vCPUs (Intel Xeon).", "r²SCAN single point with independent-particle optics (20 atoms, 108 k-points, 186 bands, k·p interpolation between the k-points, spin-polarised): 2.9 min on 16 vCPUs (Intel Xeon).", "r²SCAN single point with independent-particle optics (20 atoms, 108 k-points, 1 k-point for the optics, 53 empty bands, spin-polarised): 73 s on 16 vCPUs (AMD EPYC).", "Together these used 1.7 vCPU-hours."]}}